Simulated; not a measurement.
{"reaction": "Ba(hfac)2 → Ba(hfac) + hfac", "what": "Loss of hfac from bis(hexafluoroacetylacetonato)barium as a radical, in the gas", "ligands": {"hfac": "hexafluoroacetylacetonato"}, "about": "Each species is calculated as one uncharged molecule in vacuum, in its lowest form found, whatever its form in a real solid, liquid or vapour. Molecules are chosen to fill series, and some have never been made.", "series": ["Loss of hfac from M(hfac)2 as a radical, in the gas", "Loss of X from BaX2 as a radical, in the gas"], "method": {"program": "The DFT code, in Gaussian basis sets, with all electrons and scalar relativity (X2C).", "structures": "Shapes, conformers and spins were searched with the learned potential OrbMol-v2. The lowest few of each spin were then relaxed in PBE0-D3(BJ), which also gave the harmonic vibrations. That used x2c-TZVPPall on C and H, and the energies' basis on other atoms.", "energies": "Single points on those structures, each with a search for lower electronic states, in x2c-TZVPPall (quadruple zeta from K on) with added diffuse functions, and with no counterpoise correction. Open shells are unrestricted, and so is a singlet where that lowers it. Each species has the spin that is lowest in ωB97M-V, which is the main method. ωB97M(2) is a double hybrid.", "thermal_terms": "An ideal gas at 1 bar, of rigid rotors with PBE0-D3(BJ)'s unscaled harmonic vibrations. The entropy of modes under about 100 cm⁻¹ is damped by Grimme's formula. Only one conformer counts, so entropies and free energies of floppy molecules are rough. All the methods share these terms, and the spin–orbit shift.", "charges_and_bond_orders": "Intrinsic charges and spin populations come from the DFT code's own form of intrinsic atomic orbitals, and bond orders are Wiberg–Mayer indices in similar orbitals.", "spin_orbit_coupling": "Its shift is that of self-consistent two-component PBE0, in a triple-zeta basis with spin–orbit core potentials on heavy atoms. A light degenerate radical has its first-order lowering instead, and a free F, Cl or Br atom has its hydride's shift plus that lowering (an atom's from the DFT code's built-in PBE atom)."}, "check_against_measurements": "This reaction counts as unchecked, as the check had too few cases like it. On 36 measured main-group bond enthalpies (nearly all to H, halogens or alkyls, and none of them to Ga or In), ωB97M-V is off by a mean of 10 kJ/mol (3.1%), and passes the marks that were set beforehand.", "check_of_the_search": "Of 139 random reactions that were searched again, with 2.5 times the effort and other random starts, 0 of 263 species and 2 of 32 saddles came out over 4 kJ/mol lower. The largest fall in a barrier was 41 kJ/mol (13%). The reaction enthalpies moved by a mean of 0.1 kJ/mol (0.04%). That leaves out 1 whose repeat hadn't ended.", "products_less_reactants": {"enthalpy_at_298_K_kJ_per_mol": {"ωB97M-V": 479.9, "PBE0-D3(BJ)": 459.1, "r²SCAN-D4": 452.3, "ωB97M(2)": 485.6}, "agreement": "The 4 values agree on its sign. They span 33 kJ/mol, or 7% of ωB97M-V's.", "its_parts_kJ_per_mol": {"ωB97M-V electronic energy": 494.8, "spin–orbit shift": -0.4, "PBE0-D3(BJ) zero-point energy": -11.9, "heating to 298 K": -2.6}, "PBE0-D3(BJ)_entropy_at_298_K_J_per_mol_K": 194, "ωB97M-V_Gibbs_energy_at_1_bar_kJ_per_mol": {"298 K": 422, "500 K": 378, "700 K": 333}, "D3(BJ)_dispersion's_part_of_PBE0's_value_kJ_per_mol": 8.1}, "the_broken_bond_in_PBE0-D3(BJ)": {"ligand": "hfac", "binds": "by 2 of its 2 possible donor atoms", "distances_Å": {"Ba–O": [2.558, 2.558]}, "sum_of_those_bonds'_orders": 0.23, "ligand's_intrinsic_charge_e": -0.95, "ligand's_Bader_charge_e": -0.87, "electronic_energy_to_part_the_unrelaxed_fragments_kJ_per_mol": 556, "their_relaxation_afterwards_kJ_per_mol": {"the rest": -56, "the ligand": -27}}, "ceilings_on_the_rate": {"method": "A rough ceiling, as no path was searched: the equilibrium constant, times the rate at which the two products would rejoin if every collision of hard spheres 5 Å across did so, and at most kT/h. A barrier to rejoining, a change of spin or the need to line up makes the real rate lower, perhaps by powers of ten. It's the forward rate alone, in the high-pressure limit, so a small molecule at a reactor's pressure can be far slower, and a surface far faster. The rates aren't checked against measurements, and an error of 10 kJ/mol changes one 8-fold at 300 °C. The methods share their entropies, whose error can be tenfold too, and isn't in the spread.", "200 °C": {"log10_of_the_rate_per_s": {"ωB97M-V": -32.9, "PBE0-D3(BJ)": -30.6, "r²SCAN-D4": -29.8, "ωB97M(2)": -33.5}, "spread_across_methods_in_powers_of_ten": 3.7, "in_ωB97M-V": {"set_by": "the products' parting", "ΔH_kJ_per_mol": 478, "log10_of_the_prefactor_of_exp(−ΔH/RT)_per_s": 20.0}}, "300 °C": {"log10_of_the_rate_per_s": {"ωB97M-V": -23.5, "PBE0-D3(BJ)": -21.6, "r²SCAN-D4": -21.0, "ωB97M(2)": -24.0}, "spread_across_methods_in_powers_of_ten": 3.0, "in_ωB97M-V": {"set_by": "the products' parting", "ΔH_kJ_per_mol": 478, "log10_of_the_prefactor_of_exp(−ΔH/RT)_per_s": 20.0}}, "400 °C": {"log10_of_the_rate_per_s": {"ωB97M-V": -16.9, "PBE0-D3(BJ)": -15.3, "r²SCAN-D4": -14.7, "ωB97M(2)": -17.3}, "spread_across_methods_in_powers_of_ten": 2.6, "in_ωB97M-V": {"set_by": "the products' parting", "ΔH_kJ_per_mol": 477, "log10_of_the_prefactor_of_exp(−ΔH/RT)_per_s": 20.1}}}, "species": [{"species": "Ba(hfac)2", "name": "bis(hexafluoroacetylacetonato)barium", "formula": "C10H2BaF12O4", "spin": "singlet", "starts_relaxed": {"by the learned potential": 32, "by DFT, until clearly higher": 4}, "in_PBE0-D3(BJ)": {"bonds_to_the_centre": [{"ligand": "hfac", "count": 2, "binds": "by 2 of its 2 possible donor atoms", "distances_Å": {"Ba–O": [2.558, 2.558]}, "sum_of_those_bonds'_orders": 0.23, "ligand's_intrinsic_charge_e": -0.95}], "angles_degrees": {"O–Ba–O": [68, 133, 134]}, "centre's_charge_e": {"intrinsic": 1.89, "Bader": 1.74}, "dipole_moment_D": 0.04, "highest_filled_level_eV": -7.78, "orbital_gap_eV": 5.0, "zero_point_energy_kJ_per_mol": 347.6, "entropy_at_298_K_J_per_mol_K": 757, "strongest_harmonic_infrared_bands_[cm⁻¹,km/mol]": [[1190, 948], [1237, 1037], [1279, 867], [1548, 800], [1708, 1206]], "atoms_Å": "Ba 0.000 0.000 0.000; F 3.549 -1.225 4.633; C 2.789 -0.327 4.005; F 3.555 0.728 3.719; F 1.842 0.072 4.857; C 2.140 -0.869 2.716; O 1.428 -0.036 2.122; C 2.406 -2.191 2.357; C 1.872 -2.783 1.211; C 2.238 -4.252 0.919; F 3.049 -4.787 1.833; F 1.131 -4.995 0.872; F 2.844 -4.341 -0.266; O 1.113 -2.275 0.362; H 3.050 -2.779 2.989; F -1.520 3.710 -4.415; C -0.545 3.063 -3.775; F 0.084 2.291 -4.663; F 0.325 3.973 -3.332; C -1.050 2.205 -2.598; O -0.145 1.597 -1.993; C -2.421 2.196 -2.338; C -2.986 1.455 -1.298; C -4.514 1.526 -1.108; F -5.042 0.305 -1.218; F -4.798 1.989 0.111; F -5.121 2.315 -1.995; O -2.408 0.719 -0.472; H -3.070 2.784 -2.964"}}, {"species": "Ba(hfac)", "name": "(hexafluoroacetylacetonato)barium", "formula": "C5HBaF6O2", "spin": "doublet", "⟨S²⟩_in_ωB97M-V": 0.778, "starts_relaxed": {"by the learned potential": 24, "by DFT, until clearly higher": 2}, "in_PBE0-D3(BJ)": {"bonds_to_the_centre": [{"ligand": "hfac", "count": 1, "binds": "by 2 of its 2 possible donor atoms", "distances_Å": {"Ba–O": [2.274, 2.274]}, "sum_of_those_bonds'_orders": 0.6, "ligand's_intrinsic_charge_e": -1.93}], "angles_degrees": {"O–Ba–O": [79]}, "centre's_charge_e": {"intrinsic": 1.93, "Bader": 1.57}, "centre's_intrinsic_spin_population": 0.0, "dipole_moment_D": 12.69, "highest_filled_level_eV": -4.01, "orbital_gap_eV": 2.06, "zero_point_energy_kJ_per_mol": 168.7, "entropy_at_298_K_J_per_mol_K": 490, "strongest_harmonic_infrared_bands_[cm⁻¹,km/mol]": [[1118, 543], [1179, 460], [1205, 507], [1264, 567], [1499, 189]], "atoms_Å": "Ba 0.000 0.000 0.000; F -3.268 3.310 3.240; C -2.044 2.821 3.005; F -1.643 2.206 4.138; F -1.221 3.879 2.853; C -1.987 1.900 1.825; O -0.781 1.420 1.595; C -3.132 1.623 1.089; C -3.203 0.790 -0.020; C -4.506 0.575 -0.729; F -4.859 -0.727 -0.740; F -4.437 0.945 -2.025; F -5.526 1.250 -0.185; O -2.201 0.125 -0.558; H -4.048 2.098 1.407"}}, {"species": "hfac", "name": "the neutral radical of the hexafluoroacetylacetonato ligand", "formula": "C5HF6O2", "smiles": "[O]C(=CC(=O)C(F)(F)F)C(F)(F)F", "spin": "doublet", "⟨S²⟩_in_ωB97M-V": 0.775}], "run_times": ["search over shapes, conformers and spins, with the learned potential OrbMol-v2, 3 runs (14 to 29 atoms): 32 to 113 s each on 4 vCPUs (AMD EPYC, Intel Xeon).", "PBE0-D3(BJ) relaxations and vibrations, in the DFT code (29 atoms): 1,116 s on 16 vCPUs (AMD EPYC).", "single points in four functionals, with PBE0's charges and bond orders, in the DFT code (29 atoms): 412 s on 16 vCPUs (AMD EPYC).", "PBE0-D3(BJ) relaxations and vibrations, in the DFT code, 2 runs (14 to 15 atoms): 222 to 1,734 s each on 8 vCPUs (AMD EPYC).", "single points in four functionals, with PBE0's charges and bond orders, in the DFT code, 2 runs (14 to 15 atoms): 73 to 334 s each on 8 vCPUs (AMD EPYC).", "PBE0 single points without and with spin–orbit coupling, in the DFT code (29 atoms): 53 s on 16 vCPUs (AMD EPYC).", "PBE0 single points without and with spin–orbit coupling, in the DFT code, 2 runs (14 to 15 atoms): 154 to 221 s each on 8 vCPUs (AMD EPYC).", "PBE0-D3(BJ) single points of the two unrelaxed fragments, in the DFT code (15 atoms): 55 s on 16 vCPUs (AMD EPYC)."]}